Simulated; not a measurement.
{"formula": "Eu2(CN2)Cl2", "space_group": "C2/m", "property": "orbital make-up of the electronic states", "method": {"name": "r²SCAN, with Löwdin's projections of the states", "program": "our DFT code", "known_error": "In our tests on 61 crystals, our DFT code and VASP agreed within 0.05 eV on a centre and 1 point on a share nine times in ten, but another choice of orbitals often changes a share by 10 to 60% of itself, and typically moves a centre by 0.1 eV, or by 0.3 for an early metal's d and 0.7 for a metal's p."}, "notes": ["Our DFT code projects the states on free atoms' orbitals, made orthogonal by Löwdin's method, and our own script averages over energy, so counts and shares are approximate.", "A shell's centre is the mean energy of the middle 80% of its filled states, over all its element's atoms, and its marks are the means around their 10% and 90% points. Its count includes its share of the bonds, so a formally empty shell has one too.", "What a shell has below the lowest energy that is counted, as in the 2s bands of N, O and F, is left out, so its count can be short.", "Energies are from the valence-band top, and states are counted down to −12 eV. A shell may have gaps between its marks, so its centre is a mean and needn't be a level. Weight in a distant band can pull a mark far out, and the centre too.", "The shares of the highest filled and the lowest empty state are means over any states that are degenerate with them. Those within 0.3 eV can differ, since a flatter band nearby can outweigh that state.", "The rest of the states lies in shells that aren't named, such as most elements' outer s, or in no orbital, as between the atoms. Most metals' empty p shells aren't projected on, so their neighbours' counts and shares take in part of that weight.", "The d shell of Eu is wide enough to take in part of the neighbours' states, so its weight in the filled states can be too high.", "These states are calculated without spin–orbit coupling, which would split Eu 4f.", "The remaining notes are on the crystal's structure and ground state.", "r²SCAN can make the volume of a compound of divalent Eu 5% too small.", "r²SCAN puts europium's filled 4f states too high, so the real gap may be much wider than r²SCAN's.", "r²SCAN can choose the wrong magnetic order, or give one to a crystal that really has none."], "values": {"filled_shells": {"Eu 5d": {"electrons_per_atom": 0.9, "centre_eV": -6.14, "lower_mark_eV": -8.3, "upper_mark_eV": -3.3}, "Eu 4f": {"electrons_per_atom": 7.0, "centre_eV": -0.19, "lower_mark_eV": -0.3, "upper_mark_eV": -0.1}, "C 2p": {"electrons_per_atom": 1.9, "centre_eV": -7.73, "lower_mark_eV": -8.0, "upper_mark_eV": -6.7}, "N 2p": {"electrons_per_atom": 3.9, "centre_eV": -5.94, "lower_mark_eV": -8.4, "upper_mark_eV": -3.7}, "Cl 3p": {"electrons_per_atom": 5.4, "centre_eV": -5.82, "lower_mark_eV": -6.6, "upper_mark_eV": -5.3}}, "shares_within_0.3_eV_of_the_valence_band_top_percent": {"Eu 4f": 99, "Eu 5d": 1}, "shares_within_0.3_eV_of_the_conduction_band_bottom_percent": {"Eu 5d": 74, "C 2p": 8, "N 2p": 4, "Cl 3p": 2, "Eu 4f": 2, "the rest": 9}, "shares_of_the_highest_filled_state_percent": {"Eu 4f": 95, "N 2p": 3, "Cl 3p": 1}, "shares_of_the_lowest_empty_state_percent": {"Eu 5d": 81, "Cl 3p": 3, "N 2p": 3, "Eu 4f": 2, "the rest": 11}, "other_spins_edge_below_the_valence_band_top_eV": 3.57, "other_spins_edge_above_the_conduction_band_bottom_eV": 0.41, "top_and_bottom_have_opposite_spins": false}, "structure": {"cell": {"a": 9.626, "b": 4.192, "c": 7.188, "beta": 98.31}, "sites": [["Eu", "4i", 0.3185, 0, 0.23], ["C", "2a", 0, 0, 0], ["N", "4i", 0.1158, 0, 0.9466], ["Cl", "4i", 0.3714, 0, 0.6501]], "relaxed_in": "r²SCAN", "starting_structure": "a measured one from the Crystallography Open Database"}, "ground_state": {"method": "r²SCAN", "program": "our DFT code", "energy_above_hull_meV_per_atom": 0, "magnetic_order": "ferromagnetic"}, "run_times": {"this_property": ["Our DFT code, r²SCAN single point with density of states (7 atoms, 196 k-points, 1,800-point k-mesh for the density of states, spin-polarised): 32 s on 16 vCPUs (AMD EPYC)."]}}